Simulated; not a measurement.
{"formula": "V2RuPt2", "space_group": "C2/m", "property": "relaxed structure and formation energy", "method": {"name": "r²SCAN", "program": "dft", "known_error": "On magnetic metals in our tests, it missed measured formation enthalpies by 0.08 eV per atom and volumes by 2% on average. Its competing phases and elements may have used any of our builds. Put on one zero, their energies agreed within 0.13 meV per atom in nine of ten, but about one magnetic run in fifty ended in another state."}, "notes": ["A learned potential took the relaxation's first steps, and DFT finished it. No distortion of lower symmetry was looked for, except any that an order of spins or orbitals brings, so the crystal may be unstable against one.", "The values with spin–orbit coupling rest on a further run, with no atom moved and the spins started along c. All the others leave it out.", "The hull is built from a list of measured and predicted phases of these elements, in the same method. Most of those were relaxed by a learned potential and then loosely by DFT, which in a few left the potential's cell as it was.", "In our tests the cohesive energies of 22 transition metals missed by 0.4 eV per atom on average, and a compound carries its elements' errors in proportion.", "The states at the Fermi level are averaged over about 0.1 eV.", "The formation energy is relative to bcc V, hcp Ru and fcc Pt.", "Our list of phases has no other structure of this formula, so none was compared.", "r²SCAN can give a metal moments that are too large, or that the real one lacks, and can choose the wrong order."], "values": {"formation_energy_eV_per_atom": -0.447, "energy_above_hull_meV_per_atom": 95, "cohesive_energy_eV_per_atom": 5.85, "band_gap_eV": 0.0, "states_at_fermi_level_per_eV_per_atom": 0.71, "unenhanced_sommerfeld_coefficient_mJ_per_K2_per_mol_of_atoms": 1.68, "density_g_per_cm3": 13.91, "volume_Å3_per_atom": 14.16, "magnetic_order": "antiferromagnetic", "kind_of_order_is_decided_in_this_method": true, "net_moment_μB_per_formula_unit": 0.0, "formation_energy_with_spin_orbit_eV_per_atom": -0.446, "band_gap_with_spin_orbit_eV": 0.0, "states_at_fermi_level_with_spin_orbit_per_eV_per_atom": 0.72, "dimensions_of_bonding": 3, "is_polar": false, "nearest_neighbours_Å": {"V–Ru": 2.62, "V–Pt": 2.64}, "neighbours": {"V": "3 Ru (2 at 2.62 and 1 at 2.80 Å), 6 Pt at 2.64 to 2.76 Å and 3 V (1 at 2.79 and 2 at 2.81 Å) [cuboctahedron]", "Ru": "6 V (4 at 2.62 and 2 at 2.80 Å) and 6 Pt (4 at 2.73 and 2 at 2.78 Å) [cuboctahedron]", "Pt": "6 V at 2.64 to 2.76 Å, 3 Pt (1 at 2.70 and 2 at 2.75 Å) and 3 Ru (2 at 2.73 and 1 at 2.78 Å) [cuboctahedron]"}, "shortest_distances_of_other_pairs_Å": {"Ru–Ru": 3.83}, "lowest_mixture_of_other_formulas": [{"formula": "VPt", "space_group": "Pmma", "share_of_atoms": 0.8, "formation_energy_eV_per_atom": -0.678, "structure_is_from": "the Materials Project"}, {"formula": "Ru", "share_of_atoms": 0.2}], "energy_above_that_mixture_meV_per_atom": 95}, "structure": {"cell": {"a": 8.452, "b": 3.83, "c": 5.942, "beta": 132.59}, "sites": [["V", "4i", 0.4096, 0, 0.1986], ["Ru", "2a", 0, 0, 0], ["Pt", "4i", 0.202, 0, 0.612]], "relaxed_in": "r²SCAN", "before_relaxation": {"source": "a calculated one from the Alexandria database", "space_group": "C2/m", "cell": {"a": 8.557, "b": 3.797, "c": 6.019, "beta": 132.87}, "sites": [["V", "4i", 0.4113, 0, 0.2001], ["Ru", "2a", 0, 0, 0], ["Pt", "4i", 0.1984, 0, 0.609]]}}, "run_times": {"relaxation_and_ground_state": ["The learned potential PET-OMat, first guess at the structure, which DFT may not use (5 atoms): 8 s on 4 vCPUs (Intel Xeon).", "r²SCAN single point (5 atoms, 144 k-points, spin-polarised): 18 s on 4 vCPUs (AMD EPYC).", "r²SCAN single point, 2 runs (10 atoms, 320 k-points, spin-polarised, light settings): 93 s to 2.0 min each on 16 vCPUs (AMD EPYC).", "r²SCAN relaxation, 3 runs (spin-polarised): from 14 s (5 atoms, 560 k-points, 6 steps) to 30 s (10 atoms, 280 k-points, 5 steps) on 16 vCPUs (AMD EPYC), summing to 62 s.", "r²SCAN single point, 6 runs (5 atoms, light settings): from 10 s (640 k-points) to 43 s (640 k-points, spin-polarised) on 4 vCPUs (AMD EPYC), summing to 2.2 min.", "r²SCAN single point, 12 runs (spin-polarised): from 12 s (10 atoms, 320 k-points, light settings) to 32 s (20 atoms, 168 k-points, light settings) on 16 vCPUs (AMD EPYC), summing to 3.9 min.", "r²SCAN single point with band energies (10 atoms, 648 k-points, bands at 414 k-points, spin-polarised): 35 s on 16 vCPUs (AMD EPYC).", "r²SCAN single point with density of states (10 atoms, 144 k-points, 1,152-point k-mesh for the density of states, spin-polarised): 21 s on 16 vCPUs (AMD EPYC).", "r²SCAN+SOC single point with density of states (10 atoms, 144 k-points, 1,152-point k-mesh for the density of states): 83 s on 16 vCPUs (AMD EPYC).", "Together these used 3.1 vCPU-hours."]}}